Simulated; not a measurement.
{"formula": "CuAs2O4", "space_group": "P4_2/mbc", "property": "the elastic constants, and the bulk, shear and Young's moduli", "method": {"name": "small strains, starting from the crystal as relaxed in optB88-vdW", "program": "VASP 6.6.1", "run_in": "optB88-vdW", "as_run": ["VASP strained the relaxed crystal, in optB88-vdW."], "by_quantity": ["bulk modulus: optB88-vdW, Hill's mean"], "in_general": "The cell is strained slightly along each independent direction, its atoms are relaxed, and the elastic constants are read from the stresses, in the ground state's own method and magnetic order. The moduli are Hill's means for a dense polycrystal at 0 K. They say how a perfect crystal gives at first, and nothing of when it yields or breaks. Our DFT code, VASP or ABINIT gives the forces and stresses, and our own scripts fit the constants to them. Outside our DFT code they also relax the atoms, and they correct VASP's stress for its cutoff."}, "notes": ["VASP strained the relaxed crystal, in optB88-vdW."], "caution": "Some of these results are doubtful; see the notes after them.", "values": {"bulk_modulus_in_GPa": 35, "shear_modulus_in_GPa": 13, "Young's_modulus_in_GPa": 34}, "structure": {"cell": {"a": 8.687, "c": 5.622}, "sites": [["Cu", "4d", 0, 0.5, 0.25], ["As", "8h", 0.1587, 0.2017, 0], ["O", "8g", 0.2023, 0.7023, 0.25], ["O", "8h", 0.1256, 0.4056, 0]], "relaxed_in": "optB88-vdW", "starting_structure": "a measured one from the Crystallography Open Database"}, "notes_on_the_results": {"notes": ["Elastic constants in GPa (atoms relaxed under strains of about 1%, x along a and y in the plane of a and b): C₁₁ = 35.3, C₁₂ = 29.9, C₁₃ = 18.6, C₃₃ = 140, C₄₄ = 9.1, C₆₆ = 24.3.", "A polycrystal, by Hill's mean: bulk modulus 34.7 GPa, shear modulus 12.9 GPa, Young's modulus 34.3 GPa, Poisson's ratio 0.34. The crystal is so anisotropic that the mean is only a rough guide, since Reuss's and Voigt's bounds put the shear modulus between 7.6 and 18.1 GPa."]}, "run_times": {"this_calculation": ["The learned potential PET-OMat, finite-difference Hessian to precondition DFT's relaxation, 5 runs (28 atoms): 13 to 14 s each on 4 vCPUs (AMD EPYC), summing to 68 s.", "VASP, optB88-vdW relaxation in a fixed cell for the elastic constants, 5 runs (28 atoms, 128 k-points, spin-polarised): from 9.0 min (1 step) to 43 min (4 steps) on 32 vCPUs (AMD EPYC), summing to 2.4 h.", "VASP, optB88-vdW single point for the elastic constants (28 atoms, 128 k-points, spin-polarised): 7.3 min on 32 vCPUs (AMD EPYC).", "Together these used 81 vCPU-hours."]}}